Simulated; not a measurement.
{"subject": "Diffusion of one Mo adatom on Ti(0001) under 3% of biaxial compression", "series": ["Adatoms on Ti(0001) under 3% of biaxial compression, in which the adatom changes", "Mo adatoms on Ti(0001), under strain, in which the biaxial strain changes"], "substrate": "The cell has Ti₆₄ and one adatom, in 11.26 × 11.26 Å at 60°, and is 22.2 Å high. It was cut from the hcp crystal (a = 2.901 Å in PBEsol, and r²SCAN+rVV10's c/a of 1.580), with close-packed rows along x, and its lowest 32 atoms are held. In PBEsol the slab's moments of over 0.3 μB are all parallel. The clean slab was relaxed in each semilocal method, also from one random shake, after which it distorted by up to 0.34 Å in PBEsol (which lowers the cell by 0.03 eV). Each method keeps its own lowest structure, and the others' began from r²SCAN+rVV10's. No other reconstruction was tried, whatever the real face does.", "method": {"PBEsol": "Plane-wave PAW in the DFT code, with a cutoff of 420 eV (the middle of a smooth one), 3 × 3 k-points centred on Γ, Gaussian smearing of 0.15 eV extrapolated to zero, and a dipole correction. Spin is collinear, with a free moment. Each site and saddle is converged to 0.03 eV/Å on DFT's own forces, and each saddle's DFT curvature along its path is negative or nearly zero, unless a doubt says otherwise. Forces had an SCF tolerance of 1e-6 eV an atom, which is looser than the default. Each energy had the default, and the program's search for lower electronic states. In a magnetic slab that search keeps the order of the slab's moments.", "r²SCAN+rVV10": "Converged in the same way at its own lattice constant (+0.9%), with a cutoff of 450 eV. PBEsol's points didn't give its barriers, so it had a search of its own, from those paths.", "RPBE": "Converged in the same way at its own lattice constant (+2.3%), with a cutoff of 420 eV. Its points began at PBEsol's, and it had no search of its own for other sites or paths.", "search": "The learned potential PET-MAD-S v1.6.0, corrected to this case's 147 PBEsol points, proposed the structures. From 25 unlike places it found 6 sites and traced 16 paths between sites, and 6 exchanges with one surface atom, of which DFT followed the lowest if it came within about 0.6 eV of the hops. Every energy here is DFT's, but which sites a saddle joins, and the stability of each point in other directions, rest on that corrected potential. An exchange that DFT didn't follow can still end far below the adatom's lowest site.", "left_out": "The energies have no zero-point or thermal part, and no spin–orbit coupling. The cell is neutral, and the surface has no defects but those named."}, "known_errors": ["No measurement on a strained, capped, alloyed or partly covered metal was compared. Against 87 measured barriers on flat faces, mostly of metals, r²SCAN+rVV10's median error is 26% (0.08 eV), more often too high than too low, which misses our mark of 20%. Between cases that share an adatom or a substrate and differ by over 0.1 eV, it has the right order in 169 of 186 pairs, with a mean error of 47% of the mean difference. The measurements have errors too, and those of different laboratories sometimes differ severalfold. On the 67 that all three have, the median errors are 25% in r²SCAN+rVV10, 26% in PBEsol and 19% in RPBE.", "Against 26 measured adsorption energies of metal atoms, nearly all on metals, r²SCAN+rVV10's median error is 26% (0.53 eV; always guessing the measured median gives 15%), and it binds too strongly in 21. That misses our mark of 10%.", "A harder search from other starts, begun on another potential, was made for 24 random cases of this sort. It changed none of 31 barriers by over 0.03 eV, and 2 more had a value in only one of the searches. Rearranged structures are only met by chance, and it met one over 0.1 eV below the usual search's lowest in 1 of those cases. In one its lowest site was 1.6 eV (20%) higher.", "In 15 random cases on flat metals, two more layers with a finer k-mesh and more vacuum changed barriers by a mean of 0.01 eV (2% of their mean size) and at most 0.03 eV, and adsorption energies by a mean of 0.04 eV (1% or less of their mean size) and at most 0.14 eV. In 1 case the larger cell gave no barrier. In one more the two cells' lowest sites were unlike structures, 2.8 eV apart.", "In 11 random cases on flat metals, a wider cell changed barriers by a mean of 0.01 eV (3% of their mean size) and at most 0.07 eV, and adsorption energies by a mean of 0.04 eV (1% of their mean size) and at most 0.11 eV. In one more the two cells' lowest sites were unlike structures, 1.1 eV apart."], "meanings": "An adsorption energy is from the clean slab and the free atom, and is negative where the atom binds. A barrier for hopping is the highest saddle on the lowest route that was found from the adatom's lowest site to a copy of it, less that site's energy. A structure counts as rearranged, and not as a site, if an atom of the slab has left its place, or if the adatom lies over 2 Å below where it would touch the slab from above (by covalent radii).", "doubts": ["Some of these results are doubtful; see the notes after them."], "energies_eV": {"barrier for hopping, in the easiest direction": {"PBEsol": 0.276, "r²SCAN+rVV10": 0.04, "RPBE": 0.133}, "adsorption energy": {"PBEsol": -5.84, "r²SCAN+rVV10": -4.266, "RPBE": -4.302}}, "agreement_between_methods": ["The barrier for hopping spans 0.236 eV among these 3 methods, or 158% of their mean size.", "The adsorption energy spans 1.574 eV among these 3 methods, or 33% of their mean size.", "They agree on the sign of each energy that more than one of them gives."], "rates_per_second": {"about": "At 25, 100, 250 and 400 °C, for crossing one copy of that saddle from the site that its barrier counts from, by transition-state theory with no tunnelling or recrossing. The prefactors haven't been checked against measurements, and an error of 0.1 eV in a barrier changes a rate 49-fold at 25 °C and 5.6-fold at 400 °C.", "hopping, in the easiest direction": {"prefactor": "6.2e12, 7.8e12, 1.1e13, 1.4e13 (assumed to be kT/h, so these rates may be tenfold off or more)", "note": "The barrier is under 3 kT from 25 °C in r²SCAN+rVV10, and from 250 °C in RPBE. The motion is then no longer by separate hops, and the rate is only a scale.", "PBEsol": "1.3e8, 1.5e9, 2.4e10, 1.2e11", "r²SCAN+rVV10": "1.3e12, 2.2e12, 4.5e12, 7.0e12", "RPBE": "3.5e10, 1.2e11, 5.7e11, 1.4e12", "fastest_over_slowest": "9.8e3, 1.5e3, 1.9e2, 58"}}, "routes_in_PBEsol": {"barrier for hopping, in the easiest direction": "Routes of this height span the whole plane. On the corrected potential one of them has 7 moves, of 2.8, 2.8, 2.8, 2.8, 2.8, 2.9 and 2.8 Å, and advances by (11.2, 0.0) Å."}, "sites_and_saddles_in_PBEsol": {"lowest site": {"place": "an fcc hollow (above no atom of the second layer)", "nearest_neighbours_A": "2 Ti at 2.38, 1 Ti at 2.39", "height_over_the_clean_slab's_outermost_atom_A": 1.19, "most_displaced_atom_of_the_slab": "Ti, by 0.54 Å", "adatom's_Hirshfeld_moment_muB_along_the_top_layer's": 0.0, "change_in_the_work_function_eV": -0.13, "atoms_around_the_adatom_A": "Mo 0.00 0.00 0.00; Ti 1.42 0.81 -1.72; Ti -1.44 0.81 -1.72; Ti -0.01 -1.66 -1.72; Ti -0.01 3.07 -1.29; Ti 2.66 -1.55 -1.29; Ti -2.68 -1.56 -1.29; Ti -0.01 1.65 -3.86"}, "saddle of the hop": {"energy_over_the_lowest_site_eV": 0.276, "place": "0.6 Å from the site atop an atom", "nearest_neighbours_A": "1 Ti at 2.22, 1 Ti at 2.62, 1 Ti at 2.63", "height_over_the_clean_slab's_outermost_atom_A": 1.24, "most_displaced_atom_of_the_slab": "Ti, by 0.49 Å", "adatom's_Hirshfeld_moment_muB_along_the_top_layer's": 0.0, "change_in_the_work_function_eV": -0.06, "adatom's_rough_share_of_the_motion_along_the_path": 0.75, "atoms_around_the_adatom_A": "Mo 0.00 0.00 0.00; Ti 0.01 0.75 -2.09; Ti -1.29 -1.71 -1.51; Ti 1.31 -1.71 -1.51; Ti -2.64 0.66 -1.26; Ti 2.65 0.67 -1.26; Ti -1.42 3.07 -1.44; Ti 1.44 3.08 -1.48; Ti 0.01 -1.14 -3.97"}, "other site 1": {"energy_over_the_lowest_site_eV": 0.0, "place": "an fcc hollow (above no atom of the second layer)", "nearest_neighbours_A": "1 Ti at 2.37, 1 Ti at 2.38, 1 Ti at 2.39", "height_over_the_clean_slab's_outermost_atom_A": 1.19, "most_displaced_atom_of_the_slab": "Ti, by 0.38 Å", "adatom's_Hirshfeld_moment_muB_along_the_top_layer's": 0.0, "change_in_the_work_function_eV": -0.13, "atoms_around_the_adatom_A": "Mo 0.00 0.00 0.00; Ti 1.40 0.82 -1.73; Ti -0.03 -1.65 -1.72; Ti -1.46 0.82 -1.71; Ti 2.64 -1.54 -1.29; Ti -0.03 3.08 -1.29; Ti -2.71 -1.55 -1.29; Ti 1.40 -0.84 -3.86"}, "other site 2": {"energy_over_the_lowest_site_eV": 0.0, "place": "an fcc hollow (above no atom of the second layer)", "nearest_neighbours_A": "2 Ti at 2.38, 1 Ti at 2.39", "height_over_the_clean_slab's_outermost_atom_A": 1.19, "most_displaced_atom_of_the_slab": "Ti, by 0.32 Å", "adatom's_Hirshfeld_moment_muB_along_the_top_layer's": 0.0, "change_in_the_work_function_eV": -0.13, "atoms_around_the_adatom_A": "Mo 0.00 0.00 0.00; Ti -1.41 0.83 -1.72; Ti 0.03 -1.64 -1.72; Ti 1.45 0.83 -1.71; Ti -2.64 -1.53 -1.29; Ti 2.70 -1.53 -1.29; Ti 0.02 3.10 -1.29; Ti -1.41 -0.82 -3.86"}, "other site 3": {"energy_over_the_lowest_site_eV": 0.001, "place": "an fcc hollow (above no atom of the second layer)", "nearest_neighbours_A": "2 Ti at 2.38, 1 Ti at 2.39", "height_over_the_clean_slab's_outermost_atom_A": 1.19, "most_displaced_atom_of_the_slab": "Ti, by 0.53 Å", "adatom's_Hirshfeld_moment_muB_along_the_top_layer's": 0.0, "change_in_the_work_function_eV": -0.13, "atoms_around_the_adatom_A": "Mo 0.00 0.00 0.00; Ti 1.42 0.81 -1.72; Ti -1.43 0.80 -1.72; Ti 0.00 -1.66 -1.72; Ti 0.00 3.06 -1.30; Ti 2.66 -1.56 -1.29; Ti -2.68 -1.56 -1.29; Ti -0.01 1.64 -3.86"}}, "in_the_other_searches": {"r²SCAN+rVV10": {"lowest site": {"place": "0.5 Å from the site atop an atom", "nearest_neighbours_A": "1 Ti at 2.22", "size_of_the_adatom's_moment_muB": 1.68}, "saddle of the easiest hop": {"place": "0.2 Å from a bridge", "nearest_neighbours_A": "1 Ti at 2.41, 1 Ti at 2.42, 1 Ti at 2.71", "size_of_the_adatom's_moment_muB": 1.63}}}, "clean_surface": {"work_function_eV": {"PBEsol": 4.47, "r²SCAN+rVV10": 4.09, "RPBE": 4.13}, "top_layer's_d_band_centre_from_the_Fermi_level_eV": {"PBEsol": {"Ti": 1.12}}, "largest_Hirshfeld_moment_of_an_atom_muB": {"PBEsol": 0.34, "r²SCAN+rVV10": 1.49, "RPBE": 1.03}}, "free_atom": {"moment_muB": {"PBEsol": 6.0, "r²SCAN+rVV10": 6.0, "RPBE": 6.0}}, "notes_on_the_results": {"doubts": ["The separate search in r²SCAN+rVV10 gave a lower barrier for hopping in the easiest direction. Its saddle isn't quite PBEsol's, so the difference may be a missed path's, and not the functional's.", "At the lowest site an atom far from the adatom has moved by 0.5 Å, so its energy probably depends on the cell's size.", "At the other site 1 an atom far from the adatom has moved by 0.4 Å, so its energy probably depends on the cell's size.", "At the other site 3 an atom far from the adatom has moved by 0.4 Å, so its energy probably depends on the cell's size.", "For the saddle of the hop and clean slab, the program warned in PBEsol that it couldn't confirm the electronic state as the lowest.", "The methods give the adatom unlike spins at its lowest site, with 0.0 μB in PBEsol, 1.7 μB in r²SCAN+rVV10 and 0.1 μB in RPBE.", "The clean slab takes another structure in PBEsol than in r²SCAN+rVV10, so their values are for unlike surfaces."]}, "run_times": ["r²SCAN+rVV10 relaxation of a bulk metal in the DFT code (2 atoms): 12 s on 8 vCPUs (AMD EPYC).", "r²SCAN+rVV10 relaxation of a clean slab (64 atoms): 1,683 s on 16 vCPUs (AMD EPYC).", "PBEsol relaxation of a bulk metal in the DFT code (2 atoms): 9 s on 8 vCPUs (AMD EPYC).", "PBEsol relaxation of a clean slab, 2 runs (64 atoms): 147 to 1,317 s each on 16 vCPUs (Intel Xeon).", "search for sites and paths on the learned potential PET-MAD-S v1.6.0 (65 atoms): 814 s on 8 vCPUs (Intel Xeon).", "PBEsol single points that steer the search in the DFT code, 34 runs (65 atoms): 350 to 2,688 s each on 16 vCPUs (AMD EPYC, Intel Xeon, Intel Xeon 6975P-C).", "search for sites and paths on the learned potential PET-MAD-S v1.6.0, corrected to the DFT points so far, 13 runs (65 atoms): 82 to 1,139 s each on 8 vCPUs (AMD EPYC, Intel Xeon).", "search for sites and paths on the learned potential PET-MAD-S v1.6.0, corrected to the DFT points so far (65 atoms): 780 s on 16 vCPUs (AMD EPYC).", "PBEsol points that settle a minimum, and its search for lower states, in the DFT code, 6 runs (65 atoms): 807 to 1,999 s each on 16 vCPUs (AMD EPYC, AMD EPYC 9755, Intel Xeon, Intel Xeon 6975P-C).", "PBEsol points that settle a saddle, and its search for lower states, in the DFT code, 13 runs (65 atoms): 1,168 to 3,269 s each on 16 vCPUs (AMD EPYC, Intel Xeon, Intel Xeon 6975P-C).", "PBEsol single point of a clean slab, with the search for lower states, in the DFT code (64 atoms): 694 s on 16 vCPUs (Intel Xeon).", "PBEsol states of a free atom in the DFT code (1 atoms): 10 s on 8 vCPUs (AMD EPYC).", "PBEsol single points for the adatom's vibrations in the DFT code, 3 runs (65 atoms): 290 to 846 s each on 16 vCPUs (AMD EPYC, Intel Xeon).", "r²SCAN+rVV10 single point of a clean slab, with the search for lower states, in the DFT code (64 atoms): 656 s on 16 vCPUs (Intel Xeon 6975P-C).", "r²SCAN+rVV10 states of a free atom in the DFT code (1 atoms): 25 s on 8 vCPUs (AMD EPYC).", "r²SCAN+rVV10 points that settle a saddle, and its search for lower states, in the DFT code, 4 runs (65 atoms): 1,464 to 6,192 s each on 16 vCPUs (AMD EPYC, Intel Xeon).", "r²SCAN+rVV10 points that settle a minimum, and its search for lower states, in the DFT code, 5 runs (65 atoms): 2,862 to 6,923 s each on 16 vCPUs (Intel Xeon, Intel Xeon 6975P-C).", "r²SCAN+rVV10 single points that steer the search in the DFT code (65 atoms): 263 s on 16 vCPUs (Intel Xeon).", "RPBE relaxation of a bulk metal in the DFT code (2 atoms): 9 s on 8 vCPUs (AMD EPYC).", "RPBE relaxation of a clean slab, 2 runs (64 atoms): 71 to 881 s each on 16 vCPUs (Intel Xeon, Intel Xeon 6975P-C).", "RPBE single point of a clean slab, with the search for lower states, in the DFT code (64 atoms): 1,056 s on 16 vCPUs (AMD EPYC 9755).", "RPBE states of a free atom in the DFT code (1 atoms): 9 s on 8 vCPUs (AMD EPYC).", "RPBE points that settle a saddle, and its search for lower states, in the DFT code, 3 runs (65 atoms): 1,072 to 3,503 s each on 16 vCPUs (AMD EPYC, Intel Xeon).", "RPBE points that settle a minimum, and its search for lower states, in the DFT code, 3 runs (65 atoms): 1,204 to 3,750 s each on 16 vCPUs (AMD EPYC, Intel Xeon).", "PBEsol single points for the adatom's vibrations in the DFT code (65 atoms): 30 s on one H100.", "r²SCAN+rVV10 points that settle a saddle, and its search for lower states, in the DFT code, 5 runs (65 atoms): 61 to 126 s each on one H100.", "r²SCAN+rVV10 single points that steer the search in the DFT code (65 atoms): 17 s on one H100.", "r²SCAN+rVV10 points that settle a minimum, and its search for lower states, in the DFT code (65 atoms): 128 s on one H100.", "RPBE points that settle a saddle, and its search for lower states, in the DFT code, 4 runs (65 atoms): 81 to 128 s each on one H100.", "PBEsol points that settle a minimum, and its search for lower states, in the DFT code (65 atoms): 103 s on one H100.", "RPBE points that settle a minimum, and its search for lower states, in the DFT code (65 atoms): 94 s on one H100."]}